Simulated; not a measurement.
{"formula": "TaPd2", "space_group": "Immm", "property": "Bader charges", "method": {"name": "r²SCAN, with Bader's analysis of the density", "program": "our DFT code", "known_error": "In our tests on over 100 crystals, our DFT code's and VASP's mean charges of an element differed by 0.01 e in the median, and by about 0.3 e at most, in perchlorates, where our DFT code's match a calculation with all the electrons."}, "notes": ["A Bader charge is not an oxidation state: in a salt it's usually smaller, and in an alloy it also counts how the atoms share the space.", "Our own script averages the atoms' charges, and gives any maximum of the density on a bond between two like atoms of a non-metal or metalloid to those atoms.", "Electrons between the atoms, as in an electride, count as an atom's unless the density has a maximum there.", "The values leave out spin–orbit coupling."], "caution": "The crystal's structure or ground state is in some doubt; see the notes after the results.", "values": {"mean_charges_e": {"Ta": 1.34, "Pd": -0.67}, "mean_basin_volumes_Å3": {"Ta": 13.6, "Pd": 16.5}}, "structure": {"cell": {"a": 2.881, "b": 3.83, "c": 8.447}, "sites": [["Ta", "2a", 0, 0, 0], ["Pd", "4i", 0, 0, 0.335]], "relaxed_in": "r²SCAN", "starting_structure": "a measured one from the Crystallography Open Database"}, "ground_state": {"method": "r²SCAN", "program": "our DFT code", "energy_above_hull_meV_per_atom": 0, "magnetic_order": "none"}, "notes_on_the_results": {"notes": ["The remaining notes are on the crystal's structure and ground state.", "Learned potentials relaxed some other structures of this formula and put them higher, and DFT didn't calculate them, so one may still be lower."]}, "run_times": {"this_property": ["Our DFT code, r²SCAN single point with Bader charges (3 atoms, 4,608 k-points): 17 s on 4 vCPUs (AMD EPYC)."]}}